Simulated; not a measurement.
{"formula": "Gd4Ni6Al23", "space_group": "C2/m", "property": "Bader charges", "method": {"name": "r²SCAN, with Bader's analysis of the density", "program": "our DFT code", "known_error": "In our tests on over 100 crystals, our DFT code's and VASP's mean charges of an element differed by 0.01 e in the median, and by about 0.3 e at most, in perchlorates, where our DFT code's match a calculation with all the electrons."}, "notes": ["Sites are numbered by element in the order of the structure's list, and are given only where an element's atoms differ by 0.05 e or more.", "A Bader charge is not an oxidation state: in a salt it's usually smaller, and in an alloy it also counts how the atoms share the space.", "Our own script averages the atoms' charges, and gives any maximum of the density on a bond between two like atoms of a non-metal or metalloid to those atoms.", "Electrons between the atoms, as in an electride, count as an atom's unless the density has a maximum there.", "The remaining notes are on the crystal's structure and ground state.", "r²SCAN can choose the wrong magnetic order in a metal."], "values": {"mean_charges_e": {"Gd": 1.27, "Ni": -3.77, "Al": 0.76}, "charges_of_unlike_sites_e": {"Ni1": -3.54, "Ni2": -3.71, "Ni3": -4.07, "Al1": -0.45, "Al2": -0.33, "Al3": 1.4, "Al4": 0.89, "Al5": 0.73, "Al6": 1.13, "Al7": 1.46, "Al8": 0.69, "Al9": 0.31, "Al10": 1.05, "Al11": 1.39, "Al12": 0.27}, "mean_basin_volumes_Å3": {"Gd": 17.9, "Ni": 28.1, "Al": 12.9}}, "structure": {"cell": {"a": 15.812, "b": 4.064, "c": 18.182, "beta": 112.97}, "sites": [["Gd", "4i", 0.2646, 0, 0.718], ["Gd", "4i", 0.428, 0, 0.0934], ["Ni", "4i", 0.0073, 0, 0.6355], ["Ni", "4i", 0.227, 0, 0.8984], ["Ni", "4i", 0.3107, 0, 0.4326], ["Al", "2a", 0, 0, 0], ["Al", "4i", 0.0808, 0, 0.1872], ["Al", "4i", 0.09, 0, 0.5501], ["Al", "4i", 0.0907, 0, 0.7794], ["Al", "4i", 0.1446, 0, 0.3581], ["Al", "4i", 0.2023, 0, 0.0209], ["Al", "4i", 0.2549, 0, 0.5459], ["Al", "4i", 0.2758, 0, 0.1759], ["Al", "4i", 0.3766, 0, 0.9045], ["Al", "4i", 0.3913, 0, 0.3384], ["Al", "4i", 0.4316, 0, 0.5602], ["Al", "4i", 0.4679, 0, 0.7178]], "relaxed_in": "r²SCAN", "starting_structure": "a calculated one from the Open Quantum Materials Database"}, "ground_state": {"method": "r²SCAN", "program": "our DFT code", "energy_above_hull_meV_per_atom": 1, "magnetic_order": "antiferromagnetic"}, "run_times": {"this_property": ["Our DFT code, r²SCAN single point with Bader charges (66 atoms, 144 k-points, spin-polarised): 8.7 min on 16 vCPUs (AMD EPYC)."]}}